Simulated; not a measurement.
{"formula": "TlCrGeSe3", "space_group": "P2_1/m", "property": "relaxed structure and formation energy", "method": {"name": "r²SCAN+rVV10", "program": "our DFT code"}, "notes": ["A learned potential took the relaxation's first steps, and DFT finished it. No distortion of lower symmetry was looked for, except any that an order of spins or orbitals brings, so the crystal may be unstable against one.", "The values with spin–orbit coupling rest on a further run, with no atom moved and the spins started along c. All the others leave it out. In our tests on six compounds, our DFT code and VASP differed by 0.01 eV per atom on average in the coupling's effect on the formation energy.", "The hull is built from a list of measured and predicted phases of these elements, in the same method. Most of those were relaxed by a learned potential and then loosely by DFT, which in a few left the potential's cell as it was.", "In our tests the cohesive energies of 22 transition metals missed by 0.4 eV per atom on average, and a compound carries its elements' errors in proportion.", "Without spin–orbit coupling, which lowers free atoms of Tl, Pb, Bi and Po, the cohesive energy is too high.", "A label such as Se1 counts that element's sites, in the structure's order.", "Our list of phases has no other structure of this formula, so none was compared.", "r²SCAN+rVV10 can choose the wrong magnetic order, or give one to a crystal that really has none."], "caution": "Some of these results are doubtful; see the notes after them.", "structure": {"cell": {"a": 8.213, "b": 3.749, "c": 10.143, "beta": 108.67}, "sites": [["Tl", "2e", 0.2237, 0.25, 0.2626], ["Cr", "2e", 0.631, 0.25, 0.1547], ["Ge", "2e", 0.1325, 0.25, 0.5539], ["Se", "2e", 0.1424, 0.25, 0.7984], ["Se", "2e", 0.5924, 0.25, 0.8996], ["Se", "2e", 0.6469, 0.25, 0.4141]], "relaxed_in": "r²SCAN+rVV10", "before_relaxation": {"source": "a calculated one from the Open Quantum Materials Database", "space_group": "P2_1/m", "cell": {"a": 8.349, "b": 3.787, "c": 10.366, "beta": 108.86}, "sites": [["Tl", "2e", 0.232, 0.25, 0.2675], ["Cr", "2e", 0.6322, 0.25, 0.1534], ["Ge", "2e", 0.1326, 0.25, 0.5577], ["Se", "2e", 0.1435, 0.25, 0.7997], ["Se", "2e", 0.5876, 0.25, 0.9013], ["Se", "2e", 0.6475, 0.25, 0.4085]]}}, "values": {"formation_energy_eV_per_atom": -0.564, "energy_above_hull_meV_per_atom": 13, "cohesive_energy_eV_per_atom": 3.61, "band_gap_eV": 0.12, "gap_is_direct": false, "least_direct_gap_eV": 0.44, "density_g_per_cm3": 6.35, "volume_Å3_per_atom": 24.65, "magnetic_order": "ferromagnetic", "kind_of_order_is_decided_in_this_method": true, "net_moment_μB_per_formula_unit": 3.0, "formation_energy_with_spin_orbit_eV_per_atom": -0.539, "band_gap_with_spin_orbit_eV": 0.0, "dimensions_of_bonding": 3, "is_polar": false, "nearest_neighbours_Å": {"Ge–Se": 2.45, "Cr–Se": 2.5, "Tl–Se": 3.18}, "neighbours": {"Tl": "7 Se at 3.18 to 3.63 Å, 1 Ge at 3.27 Å and 2 Tl at 3.75 Å", "Cr": "6 Se at 2.50 to 2.59 Å [CrSe₆ octahedron, angles 86 to 94°]", "Ge": "3 Se (1 at 2.45 and 2 at 2.55 Å), 2 Ge at 2.81 Å and 1 Tl at 3.27 Å", "Se1": "1 Ge at 2.45 Å, 2 Cr at 2.58 Å and 2 Tl at 3.43 Å", "Se2": "3 Cr (1 at 2.50 and 2 at 2.56 Å) and 2 Tl at 3.18 Å", "Se3": "2 Ge at 2.55 Å, 1 Cr at 2.59 Å and 3 Tl (1 at 3.32 and 2 at 3.63 Å)"}, "shortest_distances_of_other_pairs_Å": {"Cr–Ge": 3.51, "Cr–Cr": 3.7, "Tl–Cr": 3.84}, "lowest_mixture_of_other_formulas": [{"formula": "TlCr3Se5", "space_group": "C2/m", "share_of_atoms": 0.5, "formation_energy_eV_per_atom": -0.804, "structure_is_from": "the Materials Project"}, {"formula": "TlGeSe2", "space_group": "Pnma", "share_of_atoms": 0.444, "formation_energy_eV_per_atom": -0.393, "structure_is_from": "OQMD"}, {"formula": "Ge", "share_of_atoms": 0.056}], "energy_above_that_mixture_meV_per_atom": 13}, "notes_on_the_results": {"notes": ["Through its 7 Se, Tl shares faces with 2 Tl and 1 Cr, edges with 2 Tl, 1 Cr and 1 Ge, and corners with 8 Cr and 6 Ge. Through its 6 Se, Cr shares a face with 1 Tl, edges with 1 Tl, 4 Cr and 2 Ge, and corners with 8 Tl. Through its 3 Se, Ge shares edges with 1 Tl and 2 Cr, and corners with 6 Tl and 2 Ge (Ge–Se–Ge 94°).", "The formation energy is relative to hcp Tl, antiferromagnetic bcc Cr, diamond Ge and trigonal Se.", "The band gap is indirect, from a point near k = (0.46, 0.11, −0.13) to a point near k = (0.27, 0.45, 0.02). Both edges of the gap belong to the majority spin. The least direct gap within one spin lies at a point near k = (0.48, 0.12, −0.03). Here k is in the reciprocal axes of the conventional cell.", "With spin–orbit coupling any gap is at most 0.05 eV.", "Calculated moments can open a gap as narrow as this crystal's in one that is really a metal, as r²SCAN's do in TaSe₂, though a real gap may also be wider."], "on_the_method": {"known_error": "On compounds with a large volume per atom in our tests, it missed measured formation enthalpies by 0.06 eV per atom and volumes by 1.7% on average. Its competing phases and elements may have used any of our builds. Put on one zero, their energies agreed within 0.13 meV per atom in nine of ten, but about one magnetic run in fifty ended in another state."}}, "run_times": {"relaxation_and_ground_state": ["The learned potential PET-OMat, first guess at the structure, which DFT may not use (12 atoms): 7 s on 4 vCPUs (Intel Xeon).", "Our DFT code, r²SCAN+rVV10 single point, 2 runs (12 atoms): 12 s (60 k-points, light settings) and 19 s (36 k-points, spin-polarised) on 4 vCPUs (Intel Xeon).", "Our DFT code, r²SCAN+rVV10 single point, 15 runs (spin-polarised): from 6 s (12 atoms, 60 k-points, light settings) to 31 s (24 atoms, 36 k-points, light settings) on 16 vCPUs (Intel Xeon), summing to 4.0 min.", "Our DFT code, r²SCAN+rVV10 relaxation, 4 runs (spin-polarised): from 16 s (12 atoms, 140 k-points, 2 steps) to 31 s (12 atoms, 60 k-points, 9 steps) on 16 vCPUs (Intel Xeon), summing to 1.7 min.", "Our DFT code, r²SCAN+rVV10 single point with band energies, 5 runs (12 atoms, spin-polarised): from 13 s (48 k-points, bands at 21 k-points) to 24 s (144 k-points, bands at 37 k-points) on 16 vCPUs, summing to 91 s.", "Our DFT code, r²SCAN+rVV10+SOC single point with band energies (12 atoms, 48 k-points, bands at 21 k-points): 34 s on 16 vCPUs (Intel Xeon).", "Together these used 2.1 vCPU-hours."]}}